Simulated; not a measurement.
{"formula": "Cr3AlB4", "space_group": "Pmmm", "property": "orbital make-up of the electronic states", "method": {"name": "r²SCAN, with Löwdin's projections of the states", "program": "our DFT code", "known_error": "In our tests on 61 crystals, our DFT code and VASP agreed within 0.05 eV on a centre and 1 point on a share nine times in ten, but another choice of orbitals often changes a share by 10 to 60% of itself, and typically moves a centre by 0.1 eV, or by 0.3 for an early metal's d and 0.7 for a metal's p."}, "notes": ["Our DFT code projects the states on free atoms' orbitals, made orthogonal by Löwdin's method, and our own script averages over energy, so counts and shares are approximate.", "A shell's centre is the mean energy of the middle 80% of its filled states, over all its element's atoms, and its marks are the means around their 10% and 90% points. Its count includes its share of the bonds, so a formally empty shell has one too.", "Energies are from the Fermi level, and states are counted down to −17 eV. A shell may have gaps between its marks, so its centre is a mean and needn't be a level. Weight in a distant band can pull a mark far out, and the centre too.", "Densities of states are of both spins, and are converged to about 5%, except beside narrow peaks and in dips. Those at the Fermi level are averaged over about 0.1 eV, so beside a steep edge they take in its tail.", "The rest of the states lies in shells that aren't named, such as most elements' outer s, or in no orbital, as between the atoms. Most metals' empty p shells aren't projected on, so their neighbours' counts and shares take in part of that weight.", "The remaining notes are on the crystal's structure and ground state.", "r²SCAN can give a metal moments that are too large, or that the real one lacks, and can choose the wrong order."], "caution": "The crystal's structure or ground state is in some doubt; see the notes after the results.", "structure": {"cell": {"a": 2.971, "b": 2.923, "c": 8.041}, "sites": [["Cr", "1a", 0, 0, 0], ["Cr", "2r", 0, 0.5, 0.2988], ["Al", "1d", 0.5, 0, 0.5], ["B", "2s", 0.5, 0, 0.2226], ["B", "2t", 0.5, 0.5, 0.1074]], "relaxed_in": "r²SCAN", "starting_structure": "a measured one from the Crystallography Open Database"}, "values": {"filled_shells": {"Cr 3d": {"electrons_per_atom": 5.2, "centre_eV": -2.7, "lower_mark_eV": -6.8, "upper_mark_eV": -0.6}, "Al 3p": {"electrons_per_atom": 2.0, "centre_eV": -4.51, "lower_mark_eV": -9.3, "upper_mark_eV": -2.1}, "B 2p": {"electrons_per_atom": 2.5, "centre_eV": -5.88, "lower_mark_eV": -10.6, "upper_mark_eV": -2.6}}, "states_at_the_fermi_level_per_eV_per_atom": 0.2, "mean_states_per_eV_per_atom_in_ranges_from_the_fermi_level": {"−1.5 to 0 eV": 0.55, "−0.3 to 0 eV": 0.22, "0 to 0.3 eV": 0.33, "0 to 1.5 eV": 0.54}, "shares_at_the_fermi_level_percent": {"Cr 3d": 89, "B 2p": 8, "Al 3p": 2, "the rest": 2}, "states_at_the_fermi_level_per_eV_per_atom_of_its_element": {"Cr 3d": 0.48, "Al 3p": 0.025, "B 2p": 0.033}}, "ground_state": {"method": "r²SCAN", "program": "our DFT code", "energy_above_hull_meV_per_atom": 0, "magnetic_order": "antiferromagnetic", "kind_of_order_is_decided_in_this_method": false}, "notes_on_the_results": {"notes": ["Within 1.5 eV of the Fermi level the density of states, per eV and atom and averaged over about 0.1 eV, is highest (0.89) at +0.90 eV. Within 1.5 eV of the Fermi level it is lowest (0.18) at −0.05 eV.", "The remaining notes are on the crystal's structure and ground state.", "The magnetic order is undecided, since the lowest states are too close to rank with confidence.", "In its magnetic order, a distortion shifts atoms by up to 0.02 Å, which is averaged out in the structure that is given."]}, "run_times": {"this_property": ["Our DFT code, r²SCAN single point with density of states (16 atoms, 588 k-points, 3,168-point k-mesh for the density of states, spin-polarised): 3.6 min on 16 vCPUs (AMD EPYC)."]}}